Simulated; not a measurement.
{"formula": "Y2FeRu5B2", "space_group": "P4/mbm", "property": "magnetic ground state among collinear orders", "method": {"name": "r²SCAN", "program": "dft", "known_error": "On metals of V to Ni other than oxides and halides in our tests, it told rightly whether a magnet has a net moment or is an antiferromagnet in 82 of 96, made strong magnets' net moments 14% too large on average, and gave moments to 13 of 22 that have no magnetic order. Its competing phases and elements may have used any of our builds. Put on one zero, their energies agreed within 0.13 meV per atom in nine of ten, but about one magnetic run in fifty ended in another state."}, "notes": ["The moments are spins alone, and a site's is that within a sphere whose radius is about 0.4 of its atom's shortest bond.", "A label such as Ru2 counts that element's sites, in the structure's order.", "r²SCAN puts the magnetic metals Cr, Fe and Co too low in energy beside many of their compounds, so one that has been made can seem unstable, most of all where that element is among its competing phases.", "Plain r²SCAN's moments in the antiferromagnetic metals that we tested were about right where the measured ones are large, but 1 to 2 μB too high where those are about 2 μB or less. Plain r²SCAN also gives moments, small or large, to many metals that have no magnetic order."], "caution": "Some of these results are doubtful; see the notes after them.", "structure": {"cell": {"a": 9.476, "c": 3.087}, "sites": [["Y", "4g", 0.1756, 0.6756, 0], ["Fe", "2a", 0, 0, 0], ["Ru", "2c", 0, 0.5, 0.5], ["Ru", "8j", 0.0692, 0.2152, 0.5], ["B", "4g", 0.3768, 0.8768, 0]], "relaxed_in": "r²SCAN", "starting_structure": "a calculated one from the Alexandria database"}, "values": {"magnetic_order": "antiferromagnetic", "kind_of_order_is_decided_in_this_method": true, "net_moment_μB_per_formula_unit": 0.0, "site_moments_μB": {"Fe": [3.11, -3.11], "Ru2": [0.12, -0.12]}, "list_of_orders": [{"order": "the ground state's order (spins opposed in none of the Fe–Fe pairs at 3.09 Å and all at 6.70 Å)", "energy_meV_per_magnetic_atom": -35}, {"order": "spins opposed in half of the Fe–Fe pairs at 3.09 Å and all at 6.70 Å", "energy_meV_per_magnetic_atom": -27}, {"order": "spins opposed in none of the Fe–Fe pairs at 3.09 Å and half at 6.70 Å", "energy_meV_per_magnetic_atom": -13.7}, {"order": "parallel spins", "energy_meV_per_magnetic_atom": 0}, {"order": "spins opposed in all of the Fe–Fe pairs at 3.09 Å and none at 6.70 Å", "energy_meV_per_magnetic_atom": 92}]}, "ground_state": {"method": "r²SCAN", "program": "dft", "energy_above_hull_meV_per_atom": 33}, "notes_on_the_results": {"notes": ["By their coarse meshes of k-points, the list's energies can be several meV off.", "Spins are parallel out to 6.17 Å, and opposed in all of the Fe–Fe pairs at 6.70 Å and in all at 7.38 Å. The spins form alternating (100) layers, 4.7 Å apart.", "This is the lowest state found from eight collinear starts. The list's distances and energies, per Fe, are from rougher runs with fewer k-points, on the structure relaxed from parallel spins. With the two compared states relaxed and with the full k-points, this state lies 42 meV per Fe below parallel spins. The list leaves out further states, from +96 up.", "By our own fit to the orders' energies, the couplings compete. So a non-collinear order, which this search leaves out, is likely to be lower."]}}